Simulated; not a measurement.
{"formula": "Ca2Cu4InSn3", "space_group": "P-4m2", "property": "electric field gradients and quadrupole couplings", "method": {"name": "r²SCAN", "program": "dft", "known_error": "In our tests on 74 crystals, 83 quadrupole couplings of various elements lay typically 10% from the measured ones, and within 25% four times in five, though small ones can be far off."}, "notes": ["The gradients are for atoms at rest. Vzz is the tensor's principal value of largest size. A coupling is the size of eQVzz/h, for the isotope's tabulated quadrupole moment Q (Stone, IAEA, INDC(NDS)-0833, 2021). A site's number counts its element's sites in the structure's order.", "Spin–orbit coupling is left out, which can move the gradients at and beside In and Sn. In our tests it moved some heavy elements' by next to nothing, and Bi's in Bi₂Se₃ by over half."], "caution": "Some of these results are doubtful; see the notes after them.", "structure": {"cell": {"a": 4.388, "c": 10.818}, "sites": [["Ca", "2g", 0, 0.5, 0.2378], ["Cu", "1a", 0, 0, 0], ["Cu", "1b", 0.5, 0.5, 0], ["Cu", "2g", 0, 0.5, 0.6383], ["In", "1c", 0.5, 0.5, 0.5], ["Sn", "1d", 0, 0, 0.5], ["Sn", "2g", 0, 0.5, 0.8722]], "relaxed_in": "r²SCAN", "starting_structure": "a calculated one from the Alexandria database"}, "values": {"sites": {"Ca": {"Vzz_1e21_V_per_m2": 0.95, "asymmetry": 0.32, "isotope": "43Ca", "quadrupole_coupling_size_MHz": 0.938, "highest_NQR_line_MHz": 0.199}, "Cu1": {"Vzz_1e21_V_per_m2": -0.25, "asymmetry": 0.0, "Vzz_axis": "along c", "isotope": "63Cu", "quadrupole_coupling_size_MHz": 1.33, "highest_NQR_line_MHz": 0.665}, "Cu2": {"Vzz_1e21_V_per_m2": -0.07, "asymmetry": 0.0, "Vzz_axis": "along c", "isotope": "63Cu", "quadrupole_coupling_size_MHz": 0.371, "highest_NQR_line_MHz": 0.186}, "Cu3": {"Vzz_1e21_V_per_m2": -1.18, "asymmetry": 0.8, "Vzz_axis": "along c (towards a neighbouring Sn)", "isotope": "63Cu", "quadrupole_coupling_size_MHz": 6.3, "highest_NQR_line_MHz": 3.46}, "In": {"Vzz_1e21_V_per_m2": -7.35, "asymmetry": 0.0, "isotope": "115In", "quadrupole_coupling_size_MHz": 137, "highest_NQR_line_MHz": 22.9}, "Sn1": {"Vzz_1e21_V_per_m2": -8.87, "asymmetry": 0.0}, "Sn2": {"Vzz_1e21_V_per_m2": 0.74, "asymmetry": 0.35}}}, "ground_state": {"method": "r²SCAN", "program": "dft", "energy_above_hull_meV_per_atom": 28, "magnetic_order": "none"}, "notes_on_the_results": {"notes": ["At Cu1, a coarser mesh of k-points changes the gradient by 6%.", "At Cu2, a coarser mesh of k-points changes the gradient by 47%.", "At Cu3, a coarser mesh of k-points changes the gradient by 7%.", "By Löwdin's projections, Cu1's d orbitals hold 9.74 electrons, and dxy + dx²−y² − (dxz + dyz)/2 − dz² is 0.00, with z along the axis of Vzz; Cu2's d orbitals hold 9.74 electrons, and dxy + dx²−y² − (dxz + dyz)/2 − dz² is 0.00, with z along the axis of Vzz; Cu3's d orbitals hold 9.75 electrons, and dxy + dx²−y² − (dxz + dyz)/2 − dz² is 0.00, with z along the axis of Vzz. These counts move charge from anions to cations, so they compare only between sites with like neighbours, and to about 0.03 electron. A positive imbalance makes Vzz more positive, but uneven p orbitals, which aren't counted, often outweigh it.", "At Ca, In, Sn1 and Sn2, a coarser mesh of k-points may change the gradient by up to a quarter, or by 0.04 × 10²¹ V/m² where it is small."]}, "run_times": {"this_property": ["r²SCAN single point with electric field gradients, 2 runs (10 atoms): 22 s (968 k-points) and 37 s (1,960 k-points) on 16 vCPUs (AMD EPYC).", "r²SCAN single point (10 atoms, 432 k-points): 35 s on 4 vCPUs (AMD EPYC).", "Together these used 18 vCPU-minutes."]}}